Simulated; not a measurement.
{"series": "recombinative desorption, as the reaction changes (crystal: Si; face: (001)-2×1 with rebonded SB steps; cover of the other sites: Cl; site: two neighbouring rebonded atoms at a step's foot)", "what_changes": "the reaction", "about": "These values are gathered from the members' own records, and the series may have further members that aren't given here. A pair of members is compared in the methods that have both. The methods disagree on it if two put it in opposite orders, each by more than any stated margin, and it's otherwise too close to tell if one is within that margin. Signs are counted likewise. A percentage is null where the mean size is within the margin. Agreement between methods doesn't show that they're right.", "quantities": [{"quantity": "the barrier from the lowest earlier minimum on the surface to the saddle, in eV", "methods_and_checks": [{"for": ["Br* + H* → HBr(g), at two neighbouring rebonded atoms at a step's foot (Si–Br and Si–H)", "CH₃* + H* → CH₄(g), at two neighbouring rebonded atoms at a step's foot (Si–CH₃ and Si–H)", "Cl* + H* → HCl(g), at two neighbouring rebonded atoms at a step's foot (Si–Cl and Si–H)"], "about": "Plane-wave PAW DFT on slabs in the DFT code, with no zero-point terms. A learned potential proposed the structures, r²SCAN+rVV10 converged them, and any other method is a single point on those. This sort of step missed our check against measurements. Against 6 measured barriers to the desorption of H₂ from Si, Ge and diamond, and of HCl and HBr from Ge, with zero-point terms added and the lowest of our mechanisms for each, r²SCAN+rVV10 was off by 0.33 eV on average (15% of their mean size), and too high in 4. On the same structures the error was 0.34 eV (15%) in HSE06-D3(BJ), 0.43 eV (19%) in rev-vdW-DF2, 0.49 eV (21%) in RPBE. Of 8 differences over 0.3 eV between those cases, r²SCAN+rVV10 had the right sign in 8, and was off by 0.63 eV (39%) on average. Most of the references rest on desorption peaks with an assumed prefactor, and are uncertain by about 15%. The largest misses, on diamond, are each for one mechanism. RPBE has no dispersion term, so can put a state that dispersion binds, as it does a large adsorbed molecule, far too high. The methods' agreement is therefore also counted without it. A value “on a cluster” is a hybrid's on the slab, corrected to the named method on a cluster that is cut from it, and so isn't independent of that hybrid's."}, {"for": ["H* + H* → H₂(g), at two neighbouring rebonded atoms at a step's foot (Si–H and Si–H)"], "about": "Plane-wave PAW DFT on slabs in the DFT code, with no zero-point terms. A learned potential proposed the structures, r²SCAN+rVV10 converged them, and any other method is a single point on those. This sort of step missed our check against measurements. Against 6 measured barriers to the desorption of H₂ from Si, Ge and diamond, and of HCl and HBr from Ge, with zero-point terms added and the lowest of our mechanisms for each, r²SCAN+rVV10 was off by 0.33 eV on average (15% of their mean size), and too high in 4. On the same structures the error was 0.34 eV (15%) in HSE06-D3(BJ), 0.43 eV (19%) in rev-vdW-DF2, 0.49 eV (21%) in RPBE. Of 8 differences over 0.3 eV between those cases, r²SCAN+rVV10 had the right sign in 8, and was off by 0.63 eV (39%) on average. Most of the references rest on desorption peaks with an assumed prefactor, and are uncertain by about 15%. The largest misses, on diamond, are each for one mechanism. RPBE has no dispersion term, so can put a state that dispersion binds, as it does a large adsorbed molecule, far too high. The methods' agreement is therefore also counted without it."}], "members": [{"member": "Br* + H* → HBr(g), at two neighbouring rebonded atoms at a step's foot (Si–Br and Si–H)", "note": "Its own record lists a doubt. Its saddle is very loose, or another motion's.", "r²SCAN+rVV10": 2.93, "CCSD(T) on a cluster": 2.98, "HSE06-D3(BJ)": 2.86, "rev-vdW-DF2": 2.63, "RPBE": 2.67, "ωB97M-V on a cluster": 2.95}, {"member": "CH₃* + H* → CH₄(g), at two neighbouring rebonded atoms at a step's foot (Si–CH₃ and Si–H)", "note": "Its own record lists a doubt.", "r²SCAN+rVV10": 3.01, "CCSD(T) on a cluster": 3.3, "HSE06-D3(BJ)": 3.0, "rev-vdW-DF2": 2.79, "RPBE": 2.82, "ωB97M-V on a cluster": 3.31}, {"member": "Cl* + H* → HCl(g), at two neighbouring rebonded atoms at a step's foot (Si–Cl and Si–H)", "note": "Its own record lists a doubt. Its saddle is very loose, or another motion's.", "r²SCAN+rVV10": 2.97, "CCSD(T) on a cluster": 3.0, "HSE06-D3(BJ)": 2.89, "rev-vdW-DF2": 2.67, "RPBE": 2.71, "ωB97M-V on a cluster": 2.97}, {"member": "H* + H* → H₂(g), at two neighbouring rebonded atoms at a step's foot (Si–H and Si–H)", "r²SCAN+rVV10": 2.35, "HSE06-D3(BJ)": 2.32, "rev-vdW-DF2": 2.11, "RPBE": 2.15}], "agreement": {"margin": 0.03, "all methods but CCSD(T) on a cluster and RPBE and ωB97M-V on a cluster": {"on_each_member's_sign": {"agree": 4, "disagree": 0}, "on_each_pair's_order": {"agree": 5, "disagree": 0, "too_close_to_tell": 1}}, "all methods": {"on_each_member's_sign": {"agree": 4, "disagree": 0}, "on_each_pair's_order": {"agree": 5, "disagree": 0, "too_close_to_tell": 1}}, "HSE06-D3(BJ) against r²SCAN+rVV10": {"on_each_member's_sign": {"agree": 4, "disagree": 0}, "on_each_pair's_order": {"agree": 5, "disagree": 0, "too_close_to_tell": 1}, "mean_difference": -0.0475, "mean_absolute_difference_as_percent_of_the_mean_size": 1.7, "mean_absolute_difference_in_changes_between_members_as_percent_of_their_mean_size": 12.4}, "rev-vdW-DF2 against r²SCAN+rVV10": {"on_each_member's_sign": {"agree": 4, "disagree": 0}, "on_each_pair's_order": {"agree": 6, "disagree": 0}, "mean_difference": -0.265, "mean_absolute_difference_as_percent_of_the_mean_size": 9.4, "mean_absolute_difference_in_changes_between_members_as_percent_of_their_mean_size": 14.9}, "RPBE against r²SCAN+rVV10": {"on_each_member's_sign": {"agree": 4, "disagree": 0}, "on_each_pair's_order": {"agree": 6, "disagree": 0}, "mean_difference": -0.228, "mean_absolute_difference_as_percent_of_the_mean_size": 8.1, "mean_absolute_difference_in_changes_between_members_as_percent_of_their_mean_size": 13.4}, "CCSD(T) on a cluster against r²SCAN+rVV10": {"on_each_member's_sign": {"agree": 3, "disagree": 0}, "on_each_pair's_order": {"agree": 2, "disagree": 0, "too_close_to_tell": 1}, "mean_difference": 0.123, "mean_absolute_difference_as_percent_of_the_mean_size": 4.2, "mean_absolute_difference_in_changes_between_members_as_percent_of_their_mean_size": 325.0}, "ωB97M-V on a cluster against r²SCAN+rVV10": {"on_each_member's_sign": {"agree": 3, "disagree": 0}, "on_each_pair's_order": {"agree": 2, "disagree": 0, "too_close_to_tell": 1}, "mean_difference": 0.107, "mean_absolute_difference_as_percent_of_the_mean_size": 3.6, "mean_absolute_difference_in_changes_between_members_as_percent_of_their_mean_size": 375.0}}}, {"quantity": "the largest rise on the whole way from the reactants to the products, any desorption included, in eV", "methods_and_checks": [{"for": ["Br* + H* → HBr(g), at two neighbouring rebonded atoms at a step's foot (Si–Br and Si–H)", "CH₃* + H* → CH₄(g), at two neighbouring rebonded atoms at a step's foot (Si–CH₃ and Si–H)", "Cl* + H* → HCl(g), at two neighbouring rebonded atoms at a step's foot (Si–Cl and Si–H)"], "about": "Plane-wave PAW DFT on slabs in the DFT code, with no zero-point terms. A learned potential proposed the structures, r²SCAN+rVV10 converged them, and any other method is a single point on those. This sort of step missed our check against measurements. Against 6 measured barriers to the desorption of H₂ from Si, Ge and diamond, and of HCl and HBr from Ge, with zero-point terms added and the lowest of our mechanisms for each, r²SCAN+rVV10 was off by 0.33 eV on average (15% of their mean size), and too high in 4. On the same structures the error was 0.34 eV (15%) in HSE06-D3(BJ), 0.43 eV (19%) in rev-vdW-DF2, 0.49 eV (21%) in RPBE. Of 8 differences over 0.3 eV between those cases, r²SCAN+rVV10 had the right sign in 8, and was off by 0.63 eV (39%) on average. Most of the references rest on desorption peaks with an assumed prefactor, and are uncertain by about 15%. The largest misses, on diamond, are each for one mechanism. RPBE has no dispersion term, so can put a state that dispersion binds, as it does a large adsorbed molecule, far too high. The methods' agreement is therefore also counted without it. A value “on a cluster” is a hybrid's on the slab, corrected to the named method on a cluster that is cut from it, and so isn't independent of that hybrid's."}, {"for": ["H* + H* → H₂(g), at two neighbouring rebonded atoms at a step's foot (Si–H and Si–H)"], "about": "Plane-wave PAW DFT on slabs in the DFT code, with no zero-point terms. A learned potential proposed the structures, r²SCAN+rVV10 converged them, and any other method is a single point on those. This sort of step missed our check against measurements. Against 6 measured barriers to the desorption of H₂ from Si, Ge and diamond, and of HCl and HBr from Ge, with zero-point terms added and the lowest of our mechanisms for each, r²SCAN+rVV10 was off by 0.33 eV on average (15% of their mean size), and too high in 4. On the same structures the error was 0.34 eV (15%) in HSE06-D3(BJ), 0.43 eV (19%) in rev-vdW-DF2, 0.49 eV (21%) in RPBE. Of 8 differences over 0.3 eV between those cases, r²SCAN+rVV10 had the right sign in 8, and was off by 0.63 eV (39%) on average. Most of the references rest on desorption peaks with an assumed prefactor, and are uncertain by about 15%. The largest misses, on diamond, are each for one mechanism. RPBE has no dispersion term, so can put a state that dispersion binds, as it does a large adsorbed molecule, far too high. The methods' agreement is therefore also counted without it."}], "members": [{"member": "Br* + H* → HBr(g), at two neighbouring rebonded atoms at a step's foot (Si–Br and Si–H)", "note": "Its own record lists a doubt.", "r²SCAN+rVV10": 3.21, "HSE06-D3(BJ)": 3.25, "rev-vdW-DF2": 3.14, "RPBE": 2.73}, {"member": "CH₃* + H* → CH₄(g), at two neighbouring rebonded atoms at a step's foot (Si–CH₃ and Si–H)", "note": "Its own record lists a doubt.", "r²SCAN+rVV10": 3.01, "CCSD(T) on a cluster": 3.3, "HSE06-D3(BJ)": 3.0, "rev-vdW-DF2": 2.79, "RPBE": 2.82, "ωB97M-V on a cluster": 3.31}, {"member": "Cl* + H* → HCl(g), at two neighbouring rebonded atoms at a step's foot (Si–Cl and Si–H)", "note": "Its own record lists a doubt.", "r²SCAN+rVV10": 3.15, "HSE06-D3(BJ)": 3.13, "rev-vdW-DF2": 3.08, "RPBE": 2.71}, {"member": "H* + H* → H₂(g), at two neighbouring rebonded atoms at a step's foot (Si–H and Si–H)", "r²SCAN+rVV10": 2.35, "HSE06-D3(BJ)": 2.37, "rev-vdW-DF2": 2.28, "RPBE": 2.15}], "agreement": {"margin": 0.03, "all methods but RPBE and CCSD(T) on a cluster and ωB97M-V on a cluster": {"on_each_member's_sign": {"agree": 4, "disagree": 0}, "on_each_pair's_order": {"agree": 6, "disagree": 0}}, "all methods": {"on_each_member's_sign": {"agree": 4, "disagree": 0}, "on_each_pair's_order": {"agree": 3, "disagree": 2, "too_close_to_tell": 1}}, "HSE06-D3(BJ) against r²SCAN+rVV10": {"on_each_member's_sign": {"agree": 4, "disagree": 0}, "on_each_pair's_order": {"agree": 6, "disagree": 0}, "mean_difference": 0.0075, "mean_absolute_difference_as_percent_of_the_mean_size": 0.8, "mean_absolute_difference_in_changes_between_members_as_percent_of_their_mean_size": 7.7}, "rev-vdW-DF2 against r²SCAN+rVV10": {"on_each_member's_sign": {"agree": 4, "disagree": 0}, "on_each_pair's_order": {"agree": 6, "disagree": 0}, "mean_difference": -0.107, "mean_absolute_difference_as_percent_of_the_mean_size": 3.7, "mean_absolute_difference_in_changes_between_members_as_percent_of_their_mean_size": 16.5}, "RPBE against r²SCAN+rVV10": {"on_each_member's_sign": {"agree": 4, "disagree": 0}, "on_each_pair's_order": {"agree": 3, "disagree": 2, "too_close_to_tell": 1}, "mean_difference": -0.328, "mean_absolute_difference_as_percent_of_the_mean_size": 11.2, "mean_absolute_difference_in_changes_between_members_as_percent_of_their_mean_size": 40.8}}}, {"quantity": "the reaction energy, in eV", "methods_and_checks": [{"for": ["Br* + H* → HBr(g), at two neighbouring rebonded atoms at a step's foot (Si–Br and Si–H)", "CH₃* + H* → CH₄(g), at two neighbouring rebonded atoms at a step's foot (Si–CH₃ and Si–H)", "Cl* + H* → HCl(g), at two neighbouring rebonded atoms at a step's foot (Si–Cl and Si–H)"], "about": "Plane-wave PAW DFT on slabs in the DFT code, with no zero-point terms. A learned potential proposed the structures, r²SCAN+rVV10 converged them, and any other method is a single point on those. This sort of step missed our check against measurements. Against 6 measured barriers to the desorption of H₂ from Si, Ge and diamond, and of HCl and HBr from Ge, with zero-point terms added and the lowest of our mechanisms for each, r²SCAN+rVV10 was off by 0.33 eV on average (15% of their mean size), and too high in 4. On the same structures the error was 0.34 eV (15%) in HSE06-D3(BJ), 0.43 eV (19%) in rev-vdW-DF2, 0.49 eV (21%) in RPBE. Of 8 differences over 0.3 eV between those cases, r²SCAN+rVV10 had the right sign in 8, and was off by 0.63 eV (39%) on average. Most of the references rest on desorption peaks with an assumed prefactor, and are uncertain by about 15%. The largest misses, on diamond, are each for one mechanism. RPBE has no dispersion term, so can put a state that dispersion binds, as it does a large adsorbed molecule, far too high. The methods' agreement is therefore also counted without it. A value “on a cluster” is a hybrid's on the slab, corrected to the named method on a cluster that is cut from it, and so isn't independent of that hybrid's."}, {"for": ["H* + H* → H₂(g), at two neighbouring rebonded atoms at a step's foot (Si–H and Si–H)"], "about": "Plane-wave PAW DFT on slabs in the DFT code, with no zero-point terms. A learned potential proposed the structures, r²SCAN+rVV10 converged them, and any other method is a single point on those. This sort of step missed our check against measurements. Against 6 measured barriers to the desorption of H₂ from Si, Ge and diamond, and of HCl and HBr from Ge, with zero-point terms added and the lowest of our mechanisms for each, r²SCAN+rVV10 was off by 0.33 eV on average (15% of their mean size), and too high in 4. On the same structures the error was 0.34 eV (15%) in HSE06-D3(BJ), 0.43 eV (19%) in rev-vdW-DF2, 0.49 eV (21%) in RPBE. Of 8 differences over 0.3 eV between those cases, r²SCAN+rVV10 had the right sign in 8, and was off by 0.63 eV (39%) on average. Most of the references rest on desorption peaks with an assumed prefactor, and are uncertain by about 15%. The largest misses, on diamond, are each for one mechanism. RPBE has no dispersion term, so can put a state that dispersion binds, as it does a large adsorbed molecule, far too high. The methods' agreement is therefore also counted without it."}], "members": [{"member": "Br* + H* → HBr(g), at two neighbouring rebonded atoms at a step's foot (Si–Br and Si–H)", "note": "Its own record lists a doubt.", "r²SCAN+rVV10": 3.21, "HSE06-D3(BJ)": 3.25, "rev-vdW-DF2": 3.14, "RPBE": 2.73}, {"member": "CH₃* + H* → CH₄(g), at two neighbouring rebonded atoms at a step's foot (Si–CH₃ and Si–H)", "note": "Its own record lists a doubt.", "r²SCAN+rVV10": 2.19, "HSE06-D3(BJ)": 2.22, "rev-vdW-DF2": 2.17, "RPBE": 1.77}, {"member": "Cl* + H* → HCl(g), at two neighbouring rebonded atoms at a step's foot (Si–Cl and Si–H)", "note": "Its own record lists a doubt.", "r²SCAN+rVV10": 3.15, "HSE06-D3(BJ)": 3.13, "rev-vdW-DF2": 3.08, "RPBE": 2.7}, {"member": "H* + H* → H₂(g), at two neighbouring rebonded atoms at a step's foot (Si–H and Si–H)", "r²SCAN+rVV10": 2.35, "HSE06-D3(BJ)": 2.37, "rev-vdW-DF2": 2.28, "RPBE": 2.12}], "agreement": {"margin": 0.03, "all methods but RPBE": {"on_each_member's_sign": {"agree": 4, "disagree": 0}, "on_each_pair's_order": {"agree": 6, "disagree": 0}}, "all methods": {"on_each_member's_sign": {"agree": 4, "disagree": 0}, "on_each_pair's_order": {"agree": 5, "disagree": 0, "too_close_to_tell": 1}}, "HSE06-D3(BJ) against r²SCAN+rVV10": {"on_each_member's_sign": {"agree": 4, "disagree": 0}, "on_each_pair's_order": {"agree": 6, "disagree": 0}, "mean_difference": 0.0175, "mean_absolute_difference_as_percent_of_the_mean_size": 1.0, "mean_absolute_difference_in_changes_between_members_as_percent_of_their_mean_size": 4.9}, "rev-vdW-DF2 against r²SCAN+rVV10": {"on_each_member's_sign": {"agree": 4, "disagree": 0}, "on_each_pair's_order": {"agree": 6, "disagree": 0}, "mean_difference": -0.0575, "mean_absolute_difference_as_percent_of_the_mean_size": 2.1, "mean_absolute_difference_in_changes_between_members_as_percent_of_their_mean_size": 3.9}, "RPBE against r²SCAN+rVV10": {"on_each_member's_sign": {"agree": 4, "disagree": 0}, "on_each_pair's_order": {"agree": 5, "disagree": 0, "too_close_to_tell": 1}, "mean_difference": -0.395, "mean_absolute_difference_as_percent_of_the_mean_size": 14.5, "mean_absolute_difference_in_changes_between_members_as_percent_of_their_mean_size": 20.2}}}]}